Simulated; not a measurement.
{"formula": "Y2S3", "space_group": "P2_1/m", "property": "electric field gradients and quadrupole couplings", "method": {"name": "r²SCAN", "program": "dft", "known_error": "In our tests on 74 crystals, 83 quadrupole couplings of various elements lay typically 10% from the measured ones, and within 25% four times in five, though small ones can be far off."}, "notes": ["The gradients are for atoms at rest. Vzz is the tensor's principal value of largest size. A coupling is the size of eQVzz/h, for the isotope's tabulated quadrupole moment Q (Stone, IAEA, INDC(NDS)-0833, 2021). A site's number counts its element's sites in the structure's order.", "The remaining notes are on the crystal's structure and ground state.", "A crystal with this formula and space group has been made, but this one began from another, predicted structure, and needn't have the same arrangement of atoms.", "The gap in r²SCAN is typically 20 to 30% too narrow, by our tests."], "caution": "Some of these results are doubtful; see the notes after them.", "structure": {"cell": {"a": 11.019, "b": 3.946, "c": 11.288, "beta": 108.66}, "sites": [["Y", "2e", 0.0441, 0.25, 0.1899], ["Y", "2e", 0.1612, 0.25, 0.5838], ["Y", "2e", 0.4327, 0.25, 0.3315], ["Y", "2e", 0.6826, 0.25, 0.0036], ["S", "2e", 0.1106, 0.25, 0.9622], ["S", "2e", 0.3984, 0.25, 0.5634], ["S", "2e", 0.477, 0.25, 0.1128], ["S", "2e", 0.7452, 0.25, 0.7768], ["S", "2e", 0.8094, 0.25, 0.2509], ["S", "2e", 0.9185, 0.25, 0.5982]], "relaxed_in": "r²SCAN", "starting_structure": "a guess, made by putting other elements into another crystal's structure, and relaxing or resizing it with learned potentials"}, "values": {"sites": {"Y1": {"Vzz_1e21_V_per_m2": -1.77, "asymmetry": 0.88}, "Y2": {"Vzz_1e21_V_per_m2": 2.59, "asymmetry": 0.71}, "Y3": {"Vzz_1e21_V_per_m2": -2.95, "asymmetry": 0.81}, "Y4": {"Vzz_1e21_V_per_m2": -4.57, "asymmetry": 0.02}, "S1": {"Vzz_1e21_V_per_m2": -2.81, "asymmetry": 0.12, "Vzz_axis": "towards a neighbouring Y", "isotope": "33S", "quadrupole_coupling_size_MHz": 4.71, "highest_NQR_line_MHz": 2.36}, "S2": {"Vzz_1e21_V_per_m2": 0.86, "asymmetry": 0.26, "Vzz_axis": "at 47° to its shortest bond (to Y)", "isotope": "33S", "quadrupole_coupling_size_MHz": 1.44, "highest_NQR_line_MHz": 0.731}, "S3": {"Vzz_1e21_V_per_m2": 1.29, "asymmetry": 0.14, "Vzz_axis": "at 80° to its shortest bond (to Y)", "isotope": "33S", "quadrupole_coupling_size_MHz": 2.17, "highest_NQR_line_MHz": 1.09}, "S4": {"Vzz_1e21_V_per_m2": -2.71, "asymmetry": 0.35, "Vzz_axis": "along c", "isotope": "33S", "quadrupole_coupling_size_MHz": 4.55, "highest_NQR_line_MHz": 2.32}, "S5": {"Vzz_1e21_V_per_m2": 1.82, "asymmetry": 0.86, "Vzz_axis": "at 60° to its shortest bond (to Y)", "isotope": "33S", "quadrupole_coupling_size_MHz": 3.06, "highest_NQR_line_MHz": 1.71}, "S6": {"Vzz_1e21_V_per_m2": -3.68, "asymmetry": 0.05, "Vzz_axis": "towards a neighbouring Y", "isotope": "33S", "quadrupole_coupling_size_MHz": 6.18, "highest_NQR_line_MHz": 3.09}}}, "ground_state": {"method": "r²SCAN", "program": "dft", "energy_above_hull_meV_per_atom": 16, "magnetic_order": "none"}, "notes_on_the_results": {"notes": ["By Löwdin's projections, S1's p orbital along the axis of Vzz holds 1.64 electrons, and the two across it 1.59 each on average; S4's p orbital along the axis of Vzz holds 1.65 electrons, and the two across it 1.60 each on average; S6's p orbital along the axis of Vzz holds 1.65 electrons, and the two across it 1.60 each on average. These counts move charge from anions to cations, so they compare only between sites with like neighbours, and to about 0.03 electron. In our tests an imbalance of under 0.2 electron followed the gradient poorly.", "Where the asymmetry is near 1, Vzz's sign and axis say little.", "The remaining notes are on the crystal's structure and ground state.", "The crystal lies 16 meV per atom above another structure of this formula, one built by analogy with a form of Tm₂S₃, in space group Ia-3."]}, "run_times": {"this_property": ["r²SCAN single point with electric field gradients (20 atoms, 90 k-points): 10 s on 16 vCPUs (Intel Xeon).", "r²SCAN single point (20 atoms, 90 k-points): 12 s on 16 vCPUs (Intel Xeon).", "Together these used 5.9 vCPU-minutes."]}}